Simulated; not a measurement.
{"formula": "TiAg", "space_group": "P4/nmm", "property": "relaxed structure and ground state", "method": {"name": "optB86b-vdW", "program": "VASP 6.6.1", "in_general": "The crystal is relaxed with density functional theory in VASP, a plane-wave PAW code, using optB86b-vdW, a nonlocal van der Waals functional, with spin. DFT starts from a learned potential's guess (PET-MAD or PET-OMat) where that lies near the starting structure, and from the starting structure too where the guess goes far. A few collinear magnetic orders are tried wherever a moment survives, and the relaxation keeps the starting symmetry unless such an order lowers it. All this is at 0 K, for perfectly ordered crystals, without zero-point energy, spin–orbit coupling or a Hubbard U. VASP gives the energies, forces and stresses, and our own optimiser moves the atoms and the cell, with the stress corrected for the finite cutoff."}, "values": {"volume_Å3_per_atom": 16.94, "density_g_per_cm3": 7.63, "formation_energy_eV_per_atom": -0.074, "band_gap_eV": 0.0, "magnetic_order": "none"}, "structure": {"origin_choice": 2, "cell": {"a": 2.892, "c": 8.104}, "sites": [["Ti", "2c", 0.25, 0.25, 0.1158], ["Ag", "2c", 0.25, 0.25, 0.6284]], "relaxed_in": "optB86b-vdW", "starting_structure": "a calculated one from the Materials Project", "before_relaxation": {"space_group": "P4/nmm", "origin_choice": 2, "cell": {"a": 2.904, "c": 8.133}, "sites": [["Ti", "2c", 0.25, 0.25, 0.1165], ["Ag", "2c", 0.25, 0.25, 0.6267]]}}, "notes_on_the_results": {"notes": ["Relaxed TiAg: space group P4/nmm, 4 atoms in the primitive cell, 16.94 Å³ per atom, 7.63 g/cm³", "Neighbours: Ti has 8 Ti (4 at 2.78 and 4 at 2.89 Å) and 4 Ag at 2.91 Å [cuboctahedron]. Ag has 8 Ag (4 at 2.89 and 4 at 2.92 Å) and 4 Ti at 2.91 Å [cuboctahedron].", "Formation energy: −0.074 eV per atom, from ω-Ti (space group P6/mmm; optB86b-vdW puts this form 11 meV per atom lower than hcp Ti) and fcc Ag (space group Fm-3m).", "Magnetism: no moments. No lower state came from starting with parallel spins.", "Band gap (optB86b-vdW): none, so it is a metal. The density of states at the Fermi level, averaged over about 0.1 eV, is 0.40 per eV per atom."]}, "run_times": {"this_calculation": ["VASP, optB86b-vdW single point, 3 runs (4 atoms, light settings): from 30 s (72 k-points, spin-polarised) to 48 s (324 k-points, spin-polarised) on 16 vCPUs (AMD EPYC), summing to 1.9 min.", "The learned potential PET-OMat, finite-difference Hessian to precondition DFT's relaxation, 2 runs (4 atoms): 7 to 12 s each on 4 vCPUs (AMD EPYC).", "VASP, optB86b-vdW relaxation, 2 runs (4 atoms, 5 steps): 2.1 min (294 k-points) and 3.9 min (1,568 k-points) on 16 vCPUs (AMD EPYC).", "VASP, optB86b-vdW single point with band energies (4 atoms, 726 k-points, bands at 164 k-points): 60 s on 16 vCPUs (AMD EPYC).", "Together these used 2.4 vCPU-hours."]}}